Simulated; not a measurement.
{"formula": "KHfS2F", "space_group": "P2_1/m", "property": "point defect", "of": {"defect": "F vacancy"}, "method": {"name": "HSE06 supercell at one k-point, with the atoms held where r²SCAN left them after a search in PBEsol, and corrected for its size", "program": "VASP 6.6.1, with our DFT code for the band gap and the permittivities, and pydefect 0.10.1 for the correction", "known_error": "Seven anion vacancies' levels were 0.5 eV from measured ones on average."}, "notes": ["Charges from +1 to −1 were calculated, in a supercell of 50 atoms whose images lie 10.3 Å apart. There, at one mean-value k-point, away from Γ, VASP relaxed four defect structures with PBEsol, and then, with r²SCAN, the best at each charge that the defect held. A relaxation stops, often at its first step in the second functional, once it is predicted to gain under 4 meV more in the first or 8 meV in the second, and that gain is counted. One that runs out of steps may have up to 50 meV left. The size correction (after Kumagai and Oba) uses a static permittivity of 6 to 27 by axis.", "The remaining notes are on the crystal's structure and ground state.", "The gap in r²SCAN is typically 20 to 30% too narrow, by our tests."], "caution": "Some of these results are doubtful; see the notes after them.", "structure": {"cell": {"a": 7.565, "b": 3.702, "c": 8.61, "beta": 107.87}, "sites": [["K", "2e", 0.203, 0.25, 0.3039], ["Hf", "2e", 0.3259, 0.25, 0.8231], ["S", "2e", 0.657, 0.25, 0.3662], ["S", "2e", 0.6822, 0.25, 0.9657], ["F", "2e", 0.0506, 0.25, 0.7591]], "relaxed_in": "r²SCAN", "starting_structure": "a guess, made by putting other elements into another crystal's structure, and relaxing or resizing it with learned potentials"}, "values": {"host_band_gap_eV": 2.75, "stable_charges": [1, 0], "further_charges_may_be_stable": true, "transition_levels": [{"charges": "+1/0", "above_valence_band_eV": 2.67, "below_conduction_band_eV": 0.08, "kind": "shallow donor"}]}, "ground_state": {"method": "r²SCAN", "program": "our DFT code", "energy_above_hull_meV_per_atom": 0, "magnetic_order": "none"}, "notes_on_the_results": {"notes": ["VASP then ran HSE06 on two of the defect's structures and on the perfect cell, with the atoms held. Those are the states that were stable in r²SCAN or might become so, and the hybrid hasn't tested any other charge. The valence-band top is the perfect cell's highest level, moved by r²SCAN's step from its k-point to the true top, and the gap of 2.7 eV is HSE06's by our DFT code. These values leave out spin–orbit coupling, which hardly changes the ground state's gap.", "As the Fermi level rises through the gap, the defect's charge goes from +1 to 0. (+1/0) is shallow: no deeper state of its electron was found, and a hydrogen-like model with a calculated band mass of 0.74 free-electron masses binds it by roughly 0.082 eV. No negative state was found to be stable in the gap.", "Counting from the valence-band top, the study from r²SCAN's energies, in the same gap, has (+1/0) shallow, about 0.082 eV from the conduction-band bottom by a hydrogen-like model.", "At a charge of +1, its nearest Hf (at first 1.98 Å away) moves about 0.4 Å outwards.", "In HSE06 some of the charge is in a band at a charge of 0, so that state is left out.", "These further numbers aren't settled. A state at a charge of 0 isn't counted, since some of the charge is in a band. If it is counted, then by HSE06's own states, at +1 and 0, (+1/0) lies 0.10 eV below the conduction-band bottom. The energy of so spread an electron depends on the cell. At its one k-point, the perfect crystal's lowest empty level lies 0.20 eV above the conduction-band bottom, and the electron gains up to 0.11 eV by exchange with itself.", "The study in r²SCAN has these doubts, which the hybrid hasn't tested. With the Fermi level at the valence-band top, S on F's site and a distant vacancy of S together cost 0.6 eV less, so there this vacancy may turn into such a pair.", "A shallow level's depth isn't the hybrid's own, since the model takes its mass and permittivity from the study in r²SCAN. HSE06 often makes so wide a gap too narrow, by a few tenths of an eV or, in the widest, by over 2 eV, so levels may lie further from one edge or both than is given, and one just inside the true gap may be missed."]}, "run_times": {"this_property": ["Our DFT code, r²SCAN single point (10 atoms, 36 k-points): 15 s on 4 vCPUs (Intel Xeon).", "Our DFT code, HSE06 single point with band energies (10 atoms, 48 k-points, bands at 2 k-points): 1.9 min on 16 vCPUs (Intel Xeon).", "Our DFT code, r²SCAN single point with band energies (10 atoms, 80 k-points, bands at 4 k-points): 20 s on 4 vCPUs (Intel Xeon).", "Our DFT code, r²SCAN DFPT Γ-point phonons, permittivity and Born charges with their ground state (10 atoms, 72 k-points, further k-points of its own for the field's response): 42 s on 16 vCPUs (AMD EPYC).", "pydefect, finite-size charge corrections, 4 runs: 2 to 3 s each on 4 vCPUs, summing to 10 s.", "Its runs, timed or not, include those on the perfect crystal, and the semilocal search for the defect's structures."]}}